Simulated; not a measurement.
{"molecule": "SnH3(NMe2)", "what": "The cross section and rate for the ionisation of (dimethylamido)trihydridotin by electrons, with its polarisability, in the gas", "formula": "C2H9NSn", "ligands": {"NMe2": "dimethylamido"}, "about": "Each species is calculated as one molecule in vacuum, in its lowest form found. Molecules are chosen to fill series, and some have never been made.", "series": ["The ions of MH3(NMe2), in the gas", "The ions of Sn(NMe2)X3, in the gas", "The ions of SnH3X, in the gas", "The ions of SnHₙ(NMe2), in the gas", "The ions of SnH₄₋ₙ(NMe2)ₙ, in the gas"], "method": {"structure": "The lowest form found of the neutral, a singlet, from starts that the learned potential OrbMol-v2 proposed. It was relaxed in ωB97X-D3(BJ), in PySCF.", "cross_section": "The binary-encounter-Bethe (BEB) model of Kim and Rudd (Phys. Rev. A 50, 3954), a formula with no fitted constant, on the binding and kinetic energies of Hartree–Fock orbitals from PySCF 2.15.1. Those are in def2-TZVP. The level with the largest share (98%) of the orbital that ωB97X-D3(BJ)'s ion lacks is moved to ωB97M-V's vertical ionisation energy, as is any that lies above that, and the others keep Hartree–Fock's energies, which are often too deep. The rates depend strongly on those levels, so they're rougher than the peak. It's the total over all the ions that a collision gives, but leaves out excitation followed by autoionisation. Orbitals of like energies are listed together. Atoms beyond Ne have that basis uncontracted, and SBKJC core potentials, after Huo and Kim (Chem. Phys. Lett. 319, 576). Ionisation from those cores is left out.", "on_G₀W₀'s_levels": "The same sum, on ωB97X-D3(BJ)'s orbitals in that basis, with their binding energies from PySCF's G₀W₀ (density-fitted, by analytic continuation), and with no level moved. Each estimates a band of the photoelectron spectrum, without spin–orbit coupling, though beyond about 20 eV a real band often breaks up into satellites. Levels that DFT puts deeper than 40 eV only keep DFT's energies, and are marked so. A level's make-up is Löwdin's, in the free atoms' orbitals.", "dipole_and_polarisability": "ωB97M-V without its VV10 term, in PySCF, with all electrons in x2c-TZVPPall and diffuse functions. The polarisability is the electronic part alone, from the dipole in small static fields."}, "checks_against_measurements": ["On 13 measured peak cross sections of main-group molecules (etchants, CO2 and halides of Si, Ga, Ge and Sn), BEB on Hartree–Fock's levels is off by a mean of 1.54 Å² (20.6%), and it misses the limits that were set beforehand (20% in values, 50% in their differences, and 85% of those with the right sign). Its mean signed error is -9.8%, and its largest is 3.71 Å². Its differences between related molecules are 38% off, and 10 of the 11 that are clearly not zero have the right sign. On those 13, BEB on G₀W₀'s levels is off by 22.7%, and misses the limits too. On 7 more (alcohols, oxides of nitrogen and C2H2), which are too few to judge, the two are off by 12.5% and 20.6%, or 16.1% and 19.5% with a rough value for SiMe4.", "The rates, and the cross sections away from the peak, aren't checked.", "On 240 measured photoelectron bands up to 20 eV, of 50 small closed-shell molecules with no metal (matched in order), G₀W₀ is off by a mean of 0.24 eV (1.6%) and at most 1.0 eV, which passes the limit of 3% that was set beforehand. On 58 measured first bands of closed shells, many with heavy atoms, G₀W₀ is off by a mean of 0.15 eV (1.3%) and at most 0.5 eV, which passes the limit of 3% that was set beforehand. Radicals' aren't checked.", "On 16 measured polarisabilities (of hydrides, halides, three metallocenes and OsO4), ωB97M-V is off by a mean of 0.31 Å³ (3.6%), which passes the limit of 6% that was set beforehand, as do its trends. It had no case like this one, so this counts as unchecked."], "vertical_ionisation_energy_eV": {"ωB97M-V": 8.09, "PBE0-D3(BJ)": 7.94, "r²SCAN-D4": 7.86, "B2GP-PLYP-D3(BJ)": 8.09, "CCSD(T)": 8.18}, "Hartree–Fock_orbitals_[binding_eV,kinetic_eV,electrons]": [[9.3, 39.7, 2, "moved to the ionisation energy"], [12.0, 26.5, 2], [12.3, 13.4, 2], [12.5, 21.4, 2], [13.8, 33.7, 2], [14.5, 27.2, 2], [16.1, 21.0, 2], [16.1, 33.3, 2], [16.7, 26.1, 2], [18.6, 17.6, 2], [22.5, 36.6, 2], [25.7, 36.7, 2], [32.0, 45.8, 2], [306.0, 436.0, 4], [422.6, 601.9, 2]], "BEB_cross_section_Å²": {"10 eV": 0.369, "12 eV": 0.741, "15 eV": 2.15, "20 eV": 5.08, "30 eV": 9.29, "50 eV": 12.4, "70 eV": 12.9, "100 eV": 12.4, "200 eV": 9.55, "500 eV": 5.48, "1000 eV": 3.29}, "its_peak": {"eV": 68, "Å²": 12.9}, "BEB_rate_coefficient_for_Maxwellian_electrons_m³_per_s": {"kT = 2 eV": {"value": 4.9e-16, "with_the_methods'_highest_and_lowest_ionisation_energies": [4.7e-16, 5.5e-16]}, "kT = 3 eV": {"value": 3.3e-15, "with_the_methods'_highest_and_lowest_ionisation_energies": [3.2e-15, 3.5e-15]}, "kT = 5 eV": {"value": 1.9e-14, "with_the_methods'_highest_and_lowest_ionisation_energies": [1.9e-14, 2e-14]}, "kT = 10 eV": {"value": 9.4e-14, "with_the_methods'_highest_and_lowest_ionisation_energies": [9.4e-14, 9.6e-14]}}, "on_G₀W₀'s_levels": {"G₀W₀_levels_[binding_eV,kinetic_eV,electrons,make-up]": [[8.4, 41.0, 2, "70% N 2p, 23% H 1s"], [11.4, 31.2, 2, "33% N 2p, 32% H 1s"], [11.9, 14.0, 2, "62% H 1s, 32% Sn 5p"], [11.9, 17.4, 2, "52% H 1s, 30% Sn 5p"], [13.0, 34.0, 2, "51% C 2p, 33% H 1s"], [13.8, 27.7, 2, "59% C 2p, 38% H 1s"], [15.1, 34.2, 2, "47% C 2p, 28% N 2p"], [15.2, 22.7, 2, "39% C 2p, 35% H 1s"], [15.4, 26.1, 2, "52% C 2p, 26% H 1s"], [17.3, 17.9, 2, "33% Sn 5s, 33% H 1s"], [20.1, 36.2, 2, "30% H 1s, 22% C 2s"], [22.8, 37.8, 2, "48% C 2s, 32% H 1s"], [27.3, 46.4, 2, "43% N 2s, 26% C 2s"], [280.0, 435.5, 4, "99% C 1s", "DFT's"], [391.5, 601.5, 2, "100% N 1s", "DFT's"]], "BEB_cross_section_Å²": {"10 eV": 0.276, "12 eV": 0.699, "15 eV": 2.36, "20 eV": 5.71, "30 eV": 10.3, "50 eV": 13.5, "70 eV": 14.0, "100 eV": 13.3, "200 eV": 10.2, "500 eV": 5.83, "1000 eV": 3.49}, "its_peak": {"eV": 67, "Å²": 14.0}, "BEB_rate_coefficient_for_Maxwellian_electrons_m³_per_s": {"kT = 2 eV": 4.7e-16, "kT = 3 eV": 3.4e-15, "kT = 5 eV": 2.1e-14, "kT = 10 eV": 1e-13}, "agreement": "Its first level, at 8.40 eV, is 4% above ωB97M-V's vertical ionisation energy. Its peak is 8% above that on Hartree–Fock's levels, and its rate at kT = 3 eV is 5% above theirs."}, "in_ωB97M-V": {"dipole_moment_D": 0.4, "mean_polarisability_Å³": 11.5}, "atoms_in_ωB97X-D3(BJ)_Å": "Sn 0.000 0.000 0.000; H -0.885 0.687 -1.282; H -1.051 -0.380 1.301; H 1.258 1.010 0.543; C 1.827 -2.330 0.139; N 0.878 -1.665 -0.735; C 0.006 -2.603 -1.418; H 1.346 -2.931 0.942; H 2.467 -3.018 -0.444; H 2.491 -1.594 0.620; H 0.603 -3.299 -2.037; H -0.608 -3.222 -0.728; H -0.680 -2.069 -2.095", "run_times": ["ωB97X-D3(BJ) relaxations of a neutral species, with its vibrations, and its single points in four functionals and with spin–orbit coupling, and its ions at that structure, its Hartree–Fock orbitals and its dipole in small fields, in PySCF (13 atoms): 410 s on 4 vCPUs (AMD EPYC).", "ωB97X-D3(BJ) single points of a neutral and its cation, with the neutral's Hartree–Fock orbitals and G0W0 levels, in PySCF (13 atoms): 40 s on 4 vCPUs (Intel Xeon)."]}